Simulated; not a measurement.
{"step": "SiHCl3* → SiHCl2* + Cl*", "covered_by": "CH3*, 6 in the cell, or 4.8 a nm²", "face": "tetragonal WSi₂(112)", "about": "Part of a network of reactions for the thermal atomic layer deposition of WSi2 on itself. The slab was cut from the crystal at rev-vdW-DF2's lattice (a = 3.226, c = 7.858 Å), and is 8.4 Å thick, with its lowest 57% of atoms held and Si outermost. In rev-vdW-DF2 it had the lowest surface energy of 19 endings of 9 low-index faces that aren't polar, each in its smallest cell, at chemical potentials midway between those of the film's equilibria with its two neighbouring solids. In rev-vdW-DF2's tests of this slab with Cl, CO and an adatom, a finer k-mesh than the energies' moved an energy of adsorption by up to 0.005 eV (0.3%), a wider cell (where the site was the same) by 0.04 eV (2.4%), and more held layers by 0.09 eV (5.5%), where the percentages are of those energies' mean size. Its outer atoms shift off their symmetric places, in patterns that lie within 0.02 eV a cell of one another. The film is taken to be this form of the crystal, though it may grow in another, or be amorphous.", "method": "Plane-wave PAW DFT in our DFT code. rev-vdW-DF2 made the structures and vibrations, from starts that learned potentials proposed, and r²SCAN+rVV10, optB88-vdW and RPBE are single points on those structures. optB88-vdW is close kin to rev-vdW-DF2, so their agreement shows little. RPBE has no dispersion, so it binds large fragments too weakly, to the slab and to each other. A star marks what is adsorbed. Energies are electronic, with no zero-point energy unless they say so. PET-MAD ran with D3 dispersion. The slab is W24Si60, with its lowest 48 atoms held, in a cell of 1.24 nm² by 27.5 Å, with a dipole correction. Its k-mesh is 2×2 shifted for structures and 3×3 for energies, which are extrapolated from a Gaussian smearing of 0.2 eV. Each energy had a search for lower electronic states. rev-vdW-DF2's also tested for a magnet, and the other methods have spin only where it found one. In a bond or a structure the slab's atoms are marked (s) and the layer's (l), and z is from the slab's highest atom under the layer alone. Atoms count as bonded within 1.22 times the sum of their covalent radii plus 0.1 Å, and hollows of different stacking aren't told apart. Wavenumbers are with the slab held still, so by the reduced mass the stretch of a bond to one of its atoms is too low, by up to about half where that atom is much the lighter. The layer is held still too, so the stretch of a heavy atom's bond to one of its light atoms can be several times too low. The layer's copies are spectators, and whatever the equation names is added to them. Every structure has that same count, which stay whole on the slab but are arranged anew, and its energy is taken against the layer alone, as its own search arranged it, which needn't be the lowest way. What is added can squeeze the spectators into the rest of a small cell, which can cost more than on a wide face at this coverage. Only a metal atom that is added, bare or in a complex, may bond to spectators, and not if one of its ligands is their like. Any other bond to one counts as another species, and so as another step. Whether such a layer would form, or last at a process's temperature, isn't tested here. Each reactant and product is at its lowest found, in a cell of its own with the whole layer. But SiHCl3* was sought by landing the free molecule, so a lower form may lie behind a barrier. A path may pass through such a form, and the values still count from the given one.", "the_layer_alone_in_rev-vdW-DF2": {"copies_by_their_bonds": {"C to 1 Si": 6}}, "search": "The learned potential PET-MAD began 18 scans and 40 guesses with the bonds half made, tried tops in 80 further arrangements of the spectators, and refined the lowest. DFT tried 3 of its lowest paths, and a lower one may exist. Moves between sites, of the spectators too, are taken to be faster than the step.", "known_errors": ["Against 15 barriers of small molecules on Ru, Rh, Ir and NiAl, derived from measurements (three are those of functionals that match molecular beams, one of them RPBE), the mean absolute error was 0.41 eV (46% of the mean size) in rev-vdW-DF2, 0.50 (55%) in r²SCAN+rVV10, 0.35 (39%) in optB88-vdW and 0.16 (18%) in RPBE. On average rev-vdW-DF2 put the 7 from the gas 0.56 eV (77%) too low, the 5 splittings on the surface 0.29 eV (31%) too low and the 3 recombinations 0.28 eV (22%) too high. In rev-vdW-DF2, 29 differences between them of over 0.2 eV (0.87 on average) were 58% off, and 86% had the right sign. So rev-vdW-DF2 missed our pass mark (0.2 eV and 25%, with differences under 50% off and 85% right in sign). RPBE met it. Trends between faces are barely tested. No measured case had a halogen, a precursor or a large ligand, or was on Mo or a silicide.", "That check is of clean faces. Among spectators only two values were checked, water's binding among O on Ru and CO's barrier to burning among O on Rh (with 0.44 of a layer, against the measured 0.5), and the mean absolute error was 0.18 eV (20% of the mean size) in rev-vdW-DF2, 0.33 (37%) in r²SCAN+rVV10, 0.18 (21%) in optB88-vdW and 0.27 (30%) in RPBE. These are too few for a pass.", "A lower arrangement may exist. A fragment that is no step's reactant has seldom had such a start.", "Of 161 random states and tops on covered faces, a search twice as long from another seed found one lower by over 0.1 eV for 29 (18%), by 1.12 eV at most, and only a higher one for 25. It found one for 1 of the 2 that had none.", "In 14 random cases with no spin in the narrower cells, VASP's r²SCAN+rVV10 gave the saddles' heights over their two ends within 0.008 eV of this program's on average (1.0% of their mean size), and 0.04 eV at worst."], "outcome": "The top is a saddle that was converged on DFT's forces, with a negative curvature along its mode. DFT relaxations from its two sides gave the structures before and after it. Those could stop at 0.05 eV/Å, so either may be a shelf and no true minimum.", "top_above_the_reactants_eV": {"covered": {"r²SCAN+rVV10": 1.94, "optB88-vdW": 1.59, "RPBE": 2.62}, "clean": {"rev-vdW-DF2": 0.53, "r²SCAN+rVV10": 0.63, "optB88-vdW": 0.56, "RPBE": 0.67}}, "top_above_the_free_molecule_eV": {"covered": {"r²SCAN+rVV10": 1.64, "optB88-vdW": 1.21, "RPBE": 2.81, "signs": "agree"}, "clean": {"rev-vdW-DF2": 0.13, "r²SCAN+rVV10": 0.21, "optB88-vdW": 0.06, "RPBE": 0.89}}, "top_above_the_products_eV": {"covered": {"r²SCAN+rVV10": 1.54, "optB88-vdW": 1.36, "RPBE": 0.89}, "clean": {"rev-vdW-DF2": 1.9, "r²SCAN+rVV10": 2.13, "optB88-vdW": 1.91, "RPBE": 1.98}}, "reaction_energy_eV": {"covered": {"rev-vdW-DF2": 0.31, "r²SCAN+rVV10": 0.4, "optB88-vdW": 0.24, "RPBE": 1.73, "range": "1.49 eV, 222% of their mean size (0.16 eV without RPBE)", "signs": "agree"}, "clean": {"rev-vdW-DF2": -1.37, "r²SCAN+rVV10": -1.5, "RPBE": -1.32}}, "rise_of_the_top_from_the_clean_face_eV": {"r²SCAN+rVV10": 1.42, "optB88-vdW": 1.15, "RPBE": 1.91, "signs": "agree"}, "rates": {"about": "By transition-state theory, at kT/h over the highest in free energy of the top and the two sides, with no tunnelling, diffusion or count of equivalent paths. Where two fragments meet, a constant is per site, and is to be multiplied by both coverages. The adsorbate's atoms vibrate harmonically on a rigid slab, with imaginary modes and those under 50 cm⁻¹ raised to that, which understates the entropy of what is loosely bound. They leave out the layer's own vibrations and the entropy of its arrangements.", "°C": [200, 300, 400], "forward": {"rev-vdW-DF2_zero_point_change_to_the_top_eV": -0.03, "rev-vdW-DF2_prefactor_over_the_top_at_300_°C_per_s": "3.3e+11", "log10_rate_constant_per_s": {"rev-vdW-DF2": [-5.9, -2.8, -0.7], "r²SCAN+rVV10": [-8.8, -5.2, -2.7], "optB88-vdW": [-5.1, -2.2, -0.1], "RPBE": [-16.0, -11.2, -7.8], "range": [10.9, 9.0, 7.7], "range_without_RPBE": [3.7, 3.0, 2.6]}}, "backward": {"rev-vdW-DF2_zero_point_change_to_the_top_eV": -0.01, "rev-vdW-DF2_prefactor_over_the_top_at_300_°C_per_s": "4.8e+12", "log10_rate_constant_per_s": {"rev-vdW-DF2": [-1.7, 0.9, 2.6], "r²SCAN+rVV10": [-3.6, -0.8, 1.2], "optB88-vdW": [-1.7, 0.8, 2.6], "RPBE": [3.3, 4.9, 6.1], "range": [6.9, 5.7, 4.9], "range_without_RPBE": [1.9, 1.7, 1.4]}}, "from_the_gas": {"about": "Of an ideal gas that is trapped at every collision, and then either leaves or takes this step, on 15 sites a nm². It assumes a free way to where the path begins, which may be a ready hole in the layer, so the real chance may be orders of magnitude lower.", "collisions_per_site_and_s_at_10_Pa": [6900.0, 6300.0, 5800.0], "log10_chance_per_collision_if_the_way_in_is_free": {"rev-vdW-DF2": [-19.6, -16.8, -14.8], "r²SCAN+rVV10": [-22.1, -18.9, -16.6], "optB88-vdW": [-17.6, -15.2, -13.4], "RPBE": [-34.6, -29.2, -25.4], "range": [17.0, 14.0, 12.0], "range_without_RPBE": [4.5, 3.7, 3.2]}}}, "in_rev-vdW-DF2": {"apart": {"SiHCl3*": "it lies clear of the slab", "Cl*": "Cl to 1 Si", "SiHCl2*": "Si to 1 Si and 1 W"}, "along_the_path": {"before": {"eV_against_the_top_on_the_structures_mesh": -0.72, "parting_Si2–Cl4_Å": 2.05, "bonded": "it lies clear of the slab"}, "top": {"eV_against_the_top_on_the_structures_mesh": 0.0, "parting_Si2–Cl4_Å": 2.21, "bonded": "Si to 1 Si"}, "after": {"eV_against_the_top_on_the_structures_mesh": -0.81, "parting_Si2–Cl4_Å": 3.11, "bonded": "Si to 1 Si; Cl to 1 Si"}}, "at_the_top": {"bonds_to_the_slab_Å": {"Si2–Si(s)": [2.52]}, "own_bonds_Å": {"Cl1–Si2": 2.12, "Si2–H3": 1.5, "Si2–Cl4": 2.21, "Si2–Cl5": 2.2}, "bader_charge_e": -0.49, "bader_charges_e": {"Cl1": -0.73, "Si2": 2.29, "H3": -0.63, "Cl4": -0.7, "Cl5": -0.72}, "work_function_eV": {"the_layer_alone": 4.12, "with_it": 5.34}, "wavenumbers_cm-1": "48i 32 54 82 97 106 177 218 233 307 382 448 703 781 2074", "to_the_nearest_spectators_Å": ["Cl5–H(l) 2.55", "Cl4–H(l) 2.84", "Cl4–C(l) 3.33"], "structure_Å": "Cl1 0.00 0.00 4.60; Si2 -0.16 -0.14 2.49; H3 -1.64 -0.30 2.32; Cl4 0.75 -2.15 2.54; Cl5 0.28 2.01 2.27; Si(s) 0.30 -0.26 0.01; H(l) -2.18 2.68 2.38; H(l) -1.48 -3.83 2.06; C(l) 3.61 -3.74 1.91"}}, "notes": ["In RPBE the reactant lies above the free molecule at this structure, so barriers and rates from that state mean little there."], "doubts": ["Some of these results are doubtful; see the notes after them."], "notes_on_the_results": {"doubts": ["SiHCl2*, with the layer, moves an atom of the slab by about 1.02 Å, so it doesn't simply lie on the face as that was cut.", "In rev-vdW-DF2 1 of 5 starts of SiHCl2* on the clean face didn't stay as they were. The lowest of those became SiCl2* + H*, 0.32 eV below the given state, which may be short-lived."]}, "run_times": ["a search for a fragment's layers with the learned potential PET-MAD (156 atoms): 7,983 s on 16 vCPUs (AMD EPYC).", "anneals by molecular dynamics, and relaxations with a learned potential, and not DFT (108 atoms): 103 s on one shared H100.", "relaxations with a learned potential, and not DFT (108 atoms): 1 s on one shared H100.", "rev-vdW-DF2 relaxation of a slab in our DFT code, 2 runs (108 atoms): 119 to 234 s each on 16 vCPUs (AMD EPYC, Intel Xeon).", "rev-vdW-DF2 single point on a slab in our DFT code, with a search for lower electronic states, 4 runs (108 to 113 atoms): 53 to 396 s each on 16 vCPUs (AMD EPYC, Intel Xeon).", "a search for a fragment's poses with the learned potential PET-MAD (89 atoms): 519 s on 16 vCPUs (AMD EPYC).", "a search for a step's saddles with the learned potential PET-MAD, 2 runs (89 to 113 atoms): 695 to 2,422 s each on 16 vCPUs (AMD EPYC).", "a search for a fragment's poses among spectators with the learned potential PET-MAD (113 atoms): 472 s on 16 vCPUs (AMD EPYC).", "rev-vdW-DF2 search for a saddle and its ends in our DFT code, with the learned potential PET-MAD choosing the steps (113 atoms): 1,915 s on 16 vCPUs (AMD EPYC).", "r²SCAN+rVV10 single point on a slab in our DFT code, with a search for lower electronic states, 2 runs (108 to 113 atoms): 257 s each on 16 vCPUs (AMD EPYC, Intel Xeon).", "optB88-vdW single point on a slab in our DFT code, with a search for lower electronic states, 2 runs (108 to 113 atoms): 39 to 82 s each on 16 vCPUs (AMD EPYC, Intel Xeon).", "RPBE single point on a slab in our DFT code, with a search for lower electronic states, 2 runs (108 to 113 atoms): 43 to 44 s each on 16 vCPUs (AMD EPYC, Intel Xeon).", "rev-vdW-DF2 force constants of an adsorbate by finite differences in our DFT code (113 atoms): 544 s on 16 vCPUs (Intel Xeon)."]}